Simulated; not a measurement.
{"formula": "Rh7Sn", "space_group": "Fm-3m", "property": "Mössbauer parameters", "of": {"nucleus": "119Sn"}, "method": {"name": "r²SCAN", "program": "dft", "known_error": "In our tests its isomer shifts missed 27 measured ones by 0.12 mm/s on average, and its splittings were typically a quarter off, and too large for tin(II)."}, "notes": ["The parameters are for atoms at rest. Velocities are for the γ ray of 23.87 keV.", "The isomer shift is against CaSnO₃ or SnO₂, from the density at the nucleus by a straight line that is fitted to the measured shifts of 27 sites. How well it ranks similar crystals hasn't been tested.", "The values leave out spin–orbit coupling."], "values": {"sites": {"Sn": {"isomer_shift_mm_per_s": 1.26, "quadrupole_splitting_mm_per_s": 0}}}, "structure": {"cell": {"a": 7.72}, "sites": [["Rh", "4a", 0, 0, 0], ["Rh", "24d", 0, 0.25, 0.25], ["Sn", "4b", 0.5, 0.5, 0.5]], "relaxed_in": "r²SCAN", "starting_structure": "a calculated one from the Alexandria database"}, "ground_state": {"method": "r²SCAN", "program": "dft", "energy_above_hull_meV_per_atom": 8, "magnetic_order": "none"}, "notes_on_the_results": {"notes": ["By Löwdin's projections, Sn's valence shell holds 1.25 s and 2.73 p electrons. These counts move charge from anions to cations, so they compare only between sites with like neighbours, and to about 0.03 electron. In a few test crystals an s electron was worth about +3.6 mm/s of shift, and a p electron −0.4."]}, "run_times": {"this_property": ["r²SCAN single point with electric field gradients, 2 runs (8 atoms): 10 s (12×12×12 k-mesh) and 16 s (15×15×15 k-mesh) on 4 vCPUs (AMD EPYC).", "r²SCAN single point (8 atoms, 9×9×9 k-mesh): 5 s on 4 vCPUs (AMD EPYC).", "Together these used 2.1 vCPU-minutes."]}}